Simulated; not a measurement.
{"formula": "MnNiSi", "space_group": "P-62m", "property": "orbital make-up of the electronic states", "method": {"name": "r²SCAN, with Löwdin's projections of the states", "program": "our DFT code", "known_error": "In our tests on 61 crystals, our DFT code and VASP agreed within 0.05 eV on a centre and 1 point on a share nine times in ten, but another choice of orbitals often changes a share by 10 to 60% of itself, and typically moves a centre by 0.1 eV, or by 0.3 for an early metal's d and 0.7 for a metal's p."}, "notes": ["Our DFT code projects the states on free atoms' orbitals, made orthogonal by Löwdin's method, and our own script averages over energy, so counts and shares are approximate.", "A shell's centre is the mean energy of the middle 80% of its filled states, over all its element's atoms, and its marks are the means around their 10% and 90% points. Its count includes its share of the bonds, so a formally empty shell has one too.", "Energies are from the Fermi level, and states are counted down to −12 eV, or −17 for Si 3p. A shell may have gaps between its marks, so its centre is a mean and needn't be a level. Weight in a distant band can pull a mark far out, and the centre too.", "Densities of states are of both spins, and are converged to about 5%, except beside narrow peaks and in dips. Those at the Fermi level are averaged over about 0.1 eV, so beside a steep edge they take in its tail.", "The rest of the states lies in shells that aren't named, such as most elements' outer s, or in no orbital, as between the atoms. Most metals' empty p shells aren't projected on, so their neighbours' counts and shares take in part of that weight.", "The remaining notes are on the crystal's structure and ground state.", "r²SCAN can give a metal moments that are too large, or that the real one lacks, and can choose the wrong order.", "r²SCAN's large moments on Mn made several metals' volumes over 5% too large in our tests."], "caution": "The crystal's structure or ground state is in some doubt; see the notes after the results.", "values": {"filled_shells": {"Mn 3d": {"electrons_per_atom": 5.7, "centre_eV": -2.95, "lower_mark_eV": -5.0, "upper_mark_eV": -1.1}, "Ni 3d": {"electrons_per_atom": 8.9, "centre_eV": -2.69, "lower_mark_eV": -4.6, "upper_mark_eV": -1.3}, "Si 3p": {"electrons_per_atom": 3.3, "centre_eV": -4.37, "lower_mark_eV": -6.9, "upper_mark_eV": -1.3}}, "states_at_the_fermi_level_per_eV_per_atom": 0.24, "mean_states_per_eV_per_atom_in_ranges_from_the_fermi_level": {"−1.5 to 0 eV": 0.55, "−0.3 to 0 eV": 0.33, "0 to 0.3 eV": 0.36, "0 to 1.5 eV": 0.57}, "shares_at_the_fermi_level_percent": {"Mn 3d": 41, "Ni 3d": 30, "Si 3p": 20, "the rest": 9}, "states_at_the_fermi_level_per_eV_per_atom_of_its_element": {"Mn 3d": 0.3, "Ni 3d": 0.22, "Si 3p": 0.14}}, "structure": {"cell": {"a": 5.945, "c": 3.547}, "sites": [["Mn", "3f", 0.419, 0, 0], ["Ni", "3g", 0.7504, 0, 0.5], ["Si", "1a", 0, 0, 0], ["Si", "2d", "1/3", "2/3", 0.5]], "relaxed_in": "r²SCAN", "starting_structure": "a calculated one from the Open Quantum Materials Database"}, "ground_state": {"method": "r²SCAN", "program": "our DFT code", "energy_above_hull_meV_per_atom": 6, "magnetic_order": "ferromagnetic", "kind_of_order_is_decided_in_this_method": false}, "notes_on_the_results": {"notes": ["Within 1.5 eV of the Fermi level the density of states, per eV and atom and averaged over about 0.1 eV, is highest (1.03) at +0.90 eV. It stays above half of that from +0.68 to +1.08 eV. Within 1.5 eV of the Fermi level it is lowest (0.24) at the Fermi level.", "The remaining notes are on the crystal's structure and ground state.", "The crystal lies 6 meV per atom above another structure of this formula, one from the Materials Project in space group Pnma.", "The magnetic order is undecided, since the lowest states are too close to rank with confidence."]}, "run_times": {"this_property": ["Our DFT code, r²SCAN single point with density of states (9 atoms, 490 k-points, 3,211-point k-mesh for the density of states, spin-polarised): 44 s on 16 vCPUs (AMD EPYC)."]}}